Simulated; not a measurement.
{"formula": "Na4CdU3N8", "space_group": "R-3m", "property": "point defect", "of": {"defect": "Cd on U's site"}, "method": {"name": "HSE06 supercell at one k-point, with the atoms held where r²SCAN left them after a search in PBEsol, and corrected for its size", "program": "VASP 6.6.1, with our DFT code for the band gap and the permittivities, and pydefect 0.10.1 for the correction"}, "notes": ["Charges from −2 to −4 were calculated, in a supercell of 64 atoms whose images lie 9.7 Å apart. There, at one mean-value k-point, away from Γ, VASP relaxed eight defect structures with PBEsol, and then, with r²SCAN, the best at each charge that the defect held. A relaxation stops, often at its first step in the second functional, once it is predicted to gain under 4 meV more in the first or 8 meV in the second, and that gain is counted. One that runs out of steps may have up to 50 meV left. The size correction (after Kumagai and Oba) uses a static permittivity of 9 to 30 by axis.", "This Cd has no valence electron left to give once the defect's charge is −4, so at −2 the further holes are on the host's atoms. Only the nearest neighbours are listed, so longer bonds may be left out.", "The remaining notes are on the crystal's structure and ground state.", "One of its competing phases is an azide, and r²SCAN makes azides too stable beside N₂. So an azide can seem stable though the real one would release energy by giving off N₂.", "In our tests against measurement, r²SCAN bound U₂N₃ too strongly, by 0.12 to 0.15 eV per atom, though it had UN's formation energy right.", "With spin–orbit coupling a gap in r²SCAN is usually too narrow, so it needn't be nearer the real one than the gap without."], "caution": "Some of these results are doubtful; see the notes after them.", "structure": {"cell": {"a": 6.901, "c": 16.82}, "sites": [["Na", "3a", 0, 0, 0], ["Na", "9e", 0.5, 0, 0], ["Cd", "3b", 0, 0, 0.5], ["U", "9d", 0.5, 0, 0.5], ["N", "6c", 0, 0, 0.23], ["N", "18h", 0.1482, 0.8518, 0.1037]], "relaxed_in": "r²SCAN", "starting_structure": "a calculated one from the Alexandria database"}, "values": {"host_band_gap_eV": 2.27, "stable_charges": null, "transition_levels": [{"charges": "0/-1", "above_valence_band_eV": null, "below_conduction_band_eV": null}, {"charges": "-1/-2", "above_valence_band_eV": null, "below_conduction_band_eV": null}, {"charges": "-2/-3", "above_valence_band_eV": 0.64, "below_conduction_band_eV": 1.63}, {"charges": "-3/-4", "above_valence_band_eV": 0.99, "below_conduction_band_eV": 1.28}]}, "ground_state": {"method": "r²SCAN", "program": "our DFT code", "energy_above_hull_meV_per_atom": 27, "magnetic_order": "none"}, "notes_on_the_results": {"notes": ["VASP then ran HSE06 on four of the defect's structures and on the perfect cell, with the atoms held. Those are the states that were stable in r²SCAN or might become so, and the hybrid hasn't tested any other charge. The valence-band top is the perfect cell's highest level, moved by r²SCAN's step from its k-point to the true top, and the gap of 2.3 eV is HSE06's by our DFT code. These values leave out spin–orbit coupling, which narrows the ground state's gap by 0.21 eV.", "The study in r²SCAN has these doubts. Whether a charge more positive than −1 is stable isn't known, since that turns on an energy that this method can't give. The hybrid ran only on its structures, so a level beside a charge of 0 isn't settled here either.", "As the Fermi level rises through the gap, the defect's charge seems to go from 0 to −1, then −2, then −3, then −4. (0/−1) isn't settled: at a charge of 0, a further hole may well be held like the one before it, but this method can't show by how much. (−1/−2) isn't settled: at a charge of −1, its hole might trap itself in so polar a crystal, and no distortion that would trap it was calculated. (−2/−3) lies 0.64 eV above the valence-band top and 1.63 eV below the conduction-band bottom. (−3/−4) lies 0.99 eV above the valence-band top and 1.28 eV below the conduction-band bottom. It isn't known whether the defect can turn positive.", "Counting from the valence-band top, the study from r²SCAN's energies, in the same gap, has (0/−1) not settled; (−1/−3) not settled; (−3/−4) at 1.09 eV. Not all of that study's levels are settled.", "At a charge of −4, it has 6 N at 2.46 to 2.50 Å, where U had 6 N at 2.17 to 2.26 Å. At a charge of −3, with one unpaired electron and 58% of the atoms' spin on six N, it has 6 N at 2.46 Å, where U had 6 N at 2.17 to 2.26 Å. At a charge of −2, it has 6 N at 2.42 to 2.47 Å, where U had 6 N at 2.17 to 2.26 Å.", "Much of the conduction-band bottom lies on U, whose 5f levels r²SCAN misplaces, so the defect's levels are less sure than usual.", "The remaining notes are on the crystal's structure and ground state.", "At its size, the gap in r²SCAN is typically 20 to 40% too narrow, by our tests, and can be under half the real one."], "on_the_method": {"known_error": "This sort of defect wasn't checked systematically, but donors' levels deeper than 0.1 eV were 0.3 eV from measured ones on average, and anion vacancies' 0.5 eV."}}, "run_times": {"this_property": ["Our DFT code, r²SCAN single point (16 atoms, 50 k-points): 9 s on 4 vCPUs (Intel Xeon).", "Our DFT code, HSE06 single point (16 atoms, 4×4×4 k-mesh): 36 s on 16 vCPUs (Intel Xeon).", "Our DFT code, r²SCAN single point with band energies (16 atoms, 108 k-points, bands at 4 k-points): 18 s on 4 vCPUs (Intel Xeon).", "Our DFT code, r²SCAN DFPT Γ-point phonons, permittivity and Born charges with their ground state (16 atoms, 98 k-points, 256-point k-mesh for the field's response in a reduced basis): 19 min on 16 vCPUs (Intel Xeon).", "pydefect, finite-size charge corrections, 19 runs: 2 to 3 s each on 4 vCPUs, summing to 43 s.", "Its runs, timed or not, include those on the perfect crystal, and the semilocal search for the defect's structures."]}}